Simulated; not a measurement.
{"formula": "RbKCuBr4", "space_group": "P2_1/m", "property": "band gap", "method": {"name": "HSE06, without phonons or spin–orbit coupling", "program": "dft", "known_error": "In our tests on 44 magnetic insulators of 3d metals, HSE06 missed the measured gap, mostly an edge of absorption, by 0.7 eV on average, and was usually too wide."}, "notes": ["Whether the gap is direct is judged in the zone of the magnetic cell, which is twice as large as the crystal's primitive cell and folds its bands.", "The remaining notes are on the crystal's structure and ground state.", "r²SCAN+rVV10 can choose the wrong magnetic order, or give one to a crystal that really has none."], "values": {"band_gap_eV": 1.83, "gap_type": "indirect, but nearly direct", "least_direct_gap_eV": 1.85, "sizes_of_the_largest_moments_within_atomic_spheres_μB": {"Cu": 0.56, "Br": 0.1}}, "structure": {"cell": {"a": 7.187, "b": 6.85, "c": 9.524, "beta": 108.94}, "sites": [["Rb", "2e", 0.1992, 0.25, 0.416], ["K", "2e", 0.2735, 0.25, 0.9539], ["Cu", "2e", 0.7036, 0.25, 0.7955], ["Br", "2e", 0.8816, 0.25, 0.0593], ["Br", "2e", 0.9146, 0.25, 0.6431], ["Br", "4f", 0.4741, 0.5058, 0.7351]], "relaxed_in": "r²SCAN+rVV10", "starting_structure": "a calculated one from the Alexandria database"}, "ground_state": {"method": "r²SCAN+rVV10", "program": "dft", "energy_above_hull_meV_per_atom": 28, "band_gap_eV": 0.36, "magnetic_order": "antiferromagnetic"}, "run_times": {"this_property": ["HSE06 single point with band energies (28 atoms, 9 k-points, bands at 10 k-points, spin-polarised): 2.4 min on 32 vCPUs (Intel Xeon)."]}}